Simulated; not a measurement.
{"formula": "Nb2Fe3Ga", "space_group": "P6_3/mmc", "property": "Bader charges", "method": {"name": "r²SCAN, with Bader's analysis of the density", "program": "our DFT code", "known_error": "In our tests on over 100 crystals, our DFT code's and VASP's mean charges of an element differed by 0.01 e in the median, and by about 0.3 e at most, in perchlorates, where our DFT code's match a calculation with all the electrons."}, "notes": ["A Bader charge is not an oxidation state: in a salt it's usually smaller, and in an alloy it also counts how the atoms share the space.", "Our own script averages the atoms' charges, and gives any maximum of the density on a bond between two like atoms of a non-metal or metalloid to those atoms.", "Electrons between the atoms, as in an electride, count as an atom's unless the density has a maximum there.", "The remaining notes are on the crystal's structure and ground state.", "r²SCAN puts the magnetic metals Cr, Fe and Co too low in energy beside many of their compounds, so one that has been made can seem unstable, most of all where that element is among its competing phases.", "r²SCAN can give a metal moments that are too large, or that the real one lacks, and can choose the wrong order."], "structure": {"cell": {"a": 4.866, "c": 8.13}, "sites": [["Nb", "4f", "1/3", "2/3", 0.0634], ["Fe", "6h", 0.8286, 0.6572, 0.25], ["Ga", "2a", 0, 0, 0]], "relaxed_in": "r²SCAN", "starting_structure": "a calculated one, made by putting other elements into a structure from the Materials Project or the Crystallography Open Database and relaxing it with the learned potential PET-OMat"}, "values": {"mean_charges_e": {"Nb": 0.82, "Fe": -0.38, "Ga": -0.5}, "mean_basin_volumes_Å3": {"Nb": 15.1, "Fe": 13.0, "Ga": 14.2}}, "ground_state": {"method": "r²SCAN", "program": "our DFT code", "energy_above_hull_meV_per_atom": 7, "magnetic_order": "antiferromagnetic"}, "run_times": {"this_property": ["Our DFT code, r²SCAN single point with Bader charges (12 atoms, 600 k-points, spin-polarised): 43 s on 16 vCPUs (AMD EPYC)."]}}